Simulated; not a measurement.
{"material": "amorphous Si₁₅Sn₉Se₇₆", "family": "selector and phase-change alloys", "design": {"base": "Se", "second": "Si", "second_percent": 15, "third": "Sn", "third_percent": 9, "fourth": null, "fourth_percent": 0}, "nominal_atomic_percent": {"Se": 76.0, "Si": 15.0, "Sn": 9.0}, "method": "A learned potential (a NEP) cooled 6 melts of about 100 atoms (starting temperature 1200 K) at 0.7 K/ps, under 0.3 GPa, and another, PET-MAD, annealed them. r²SCAN+rVV10 then relaxed each glass's atoms and volume at 0 K. The melts were cooled under a load, which was chosen to bring six trial glasses near their measured densities. So fast a quench leaves more disorder than a real glass has, and the composition may really crystallise or unmix. The cells were relaxed in r²SCAN+rVV10 at one k-point, without spin, first by VASP and then more tightly by our DFT code, which moved a cell's atoms by up to 0.95 Å. The density, the neighbours, the spectrum and HSE06's levels are our DFT code's, of the cells as it left them. The moduli, the formation energy and any dielectric constant are VASP's, of the cells as VASP had left them. A cell counts as relaxed if no force is over 0.15 eV/Å. A learned potential proposes how the ions follow a strain or a field, and directions in which it slides are pinned. That can leave one cell's modulus a fifth too high. The moduli are Voigt's averages, an upper bound. Neighbours are counted within 0.4 Å of the sum of their covalent radii but not across four-membered rings, and their means are over the atoms. The mean bond length averages each kind of bond's median. The formation energy is from the elements' crystals and molecules, whose runs had their own cutoff and k-meshes, with no correction. The electrons' responses are plain r²SCAN's. The spectrum is our DFT code's, of independent electrons on a 2×2×2 mesh, with the empty bands raised by HSE06's shift. Tauc's line is fitted where α is 100,000 to 400,000 per cm. The index is at 1550 nm, from that spectrum alone. The index leaves out the defects' absorption, below the Tauc gap or under 0.25 eV in r²SCAN. From that cut up to the foot of the range of Tauc's fit, or to 0.2 eV above the cut if that is higher, ε₂ is capped by a curve of Tauc's form, (1 − cut/E)², which is scaled to meet the spectrum there, so that ε₂ falls to zero with no step. That shape is a choice. The index's standard error holds the cut and the cap still. A nearly gapless cell's index can be a fifth from the others'. The gap between a cell's HSE06 levels is left out where its gap at Γ in r²SCAN+rVV10 is under 0.25 eV, as such a cell may have a lower state with spin.", "check_against_measurements": {"summary": "Against measurements on chalcogenide films and glasses, this method's mean error, and its root-mean-square error in a change, were: density 3% low and 4% (32 cases, and 1 with no value); Young's modulus 14% low and 20% (32 cases); index 7% high and 11% (18 cases); dielectric constant κ 4% high and 24% (8 cases, and 2 with no value); Tauc gap 22% low and 29% (27 cases). Over amorphous materials of all sorts, they were 1% high and 2% for 50 bond lengths, and 1% high and 13% for 53 coordination numbers. Between like materials the Tauc gap did no better than predicting no change. There were too few cases to judge dielectric constant κ. No formation energy or thermal conductivity was compared. The check didn't have the cap on the spectrum, or our DFT code's relaxation, spectra and levels, so the errors with those are untested.", "properties": {"density": {"bar": "met", "least_change_taken_as_resolved": "10%"}, "Young's modulus": {"bar": "missed, with an error in a change of 20%, against a bar of 13% and 44% for predicting no change", "least_change_taken_as_resolved": "22%"}, "refractive index": {"bar": "missed, with an error in a change of 11%, against a bar of 3.5% and 22% for predicting no change", "least_change_taken_as_resolved": "13%"}, "mean bond length": {"bar": "missed, with an error in a change of 2.7% among films, against a bar of 2% and 22% for predicting no change", "least_change_taken_as_resolved": "4%"}, "mean coordination number": {"bar": "missed, with an error in a change of 13% (15% among films), against a bar of 10% and 69% for predicting no change", "least_change_taken_as_resolved": "17%"}}, "failed": {"Tauc gap, between like materials": "an error in a change of 29%, against a bar of 9% and 24% for predicting no change"}}, "density_g_per_cm3": {"mean": 4.067, "standard_error": 0.026, "cells": 6}, "youngs_modulus_gpa": null, "refractive_index": {"mean": 2.457, "standard_error": 0.022, "cells": 6}, "static_dielectric_constant": {"mean": 8.841, "standard_error": 0.633, "cells": 2}, "tauc_gap_ev": {"mean": 1.377, "standard_error": 0.036, "cells": 6}, "mean_coordination": {"mean": 2.507, "standard_error": 0.007, "cells": 6}, "mean_bond_length_angstrom": {"mean": 2.391, "standard_error": 0.001, "cells": 6}, "formation_energy_ev_per_atom": {"mean": -0.24, "standard_error": 0.001, "cells": 6}, "reuss_lower_bound_on_youngs_modulus_gpa": null, "neighbours": {"Se": {"Se": {"number": 0.746, "median_distance_angstrom": 2.363}, "Si": {"number": 0.789, "median_distance_angstrom": 2.289}, "Sn": {"number": 0.487, "median_distance_angstrom": 2.578}}, "Si": {"Se": {"number": 4.0, "median_distance_angstrom": 2.289}}, "Sn": {"Se": {"number": 4.111, "median_distance_angstrom": 2.578}}}, "spectrum": {"note": "Near and below the gap it includes the defect states that so fast a quench leaves. There one cell's transition can dominate, and so coarse a mesh can exaggerate it.", "photon_energy_ev": [0.4, 0.9, 1.4, 1.9, 2.4, 2.9, 3.4, 3.9, 4.4], "epsilon_2": [0.0, 0.996, 0.324, 0.923, 2.299, 3.564, 4.479, 4.937, 5.305]}, "each_cells_hse06_gap_between_levels_at_gamma_ev": [1.773, null, 1.678, 1.329, 1.633, null], "hse06_shift_of_the_spectrum_ev": 0.542, "each_cells_refractive_index": [2.448, 2.448, 2.526, 2.487, 2.36, 2.471], "notes_on_the_results": {"why_null": "Values of youngs_modulus_gpa and reuss_lower_bound_on_youngs_modulus_gpa that aren't known to be sound are left out.", "remarks": ["Cell 2 gave no response to a field. As VASP had left it, its gap in r²SCAN is under 0.25 eV, which is too narrow for a finite field.", "Cell 4 gave no response to a field. As VASP had left it, its gap in r²SCAN is under 0.25 eV, which is too narrow for a finite field.", "HSE06's highest filled and lowest empty levels at Γ may be a defect's.", "HSE06's shift is how much further apart it puts the six levels on each side of the gap, on average, than r²SCAN does.", "Tauc's line is fitted to the cells' mean r²SCAN spectrum of independent electrons, raised by HSE06's shift, where α is 100,000 to 400,000 cm⁻¹.", "The cells that have a spectrum have a mean density of 4.067 g/cm³.", "The index depends on the place and the shape of its cut. With a linear ramp from 0.2 eV below the cut to 0.2 eV above it, in place of the cap, it would be 2.464."]}, "run_times": ["melt and quench on a learned NEP in LAMMPS, and an anneal on PET-MAD-S 1.6, 6 runs (100 atoms): 787 to 1,818 s each on 4 vCPUs (AMD EPYC, Intel Xeon).", "r²SCAN+rVV10 relaxation in our DFT code, 6 runs (100 atoms): 83 to 267 s each on 8 vCPUs (AMD EPYC, Intel Xeon).", "r²SCAN optical spectrum and HSE06 levels in our DFT code, 6 runs (100 atoms): 111 to 472 s each on 16 vCPUs (AMD EPYC, Intel Xeon)."]}